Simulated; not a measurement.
{"formula": "CdSnBi2", "space_group": "Fm-3m", "property": "optical response and colour of a metal", "method": {"name": "r²SCAN+rVV10", "program": "dft", "known_error": "In our tests on 21 metals, its reflectance near 633 nm missed the measured one by 4 percentage points in the median, but by 19 to 28 in copper, TiN and AuAl₂, and in an earlier test by 38 in VN."}, "notes": ["The spectrum is that of independent particles, without local fields or spin–orbit coupling. The free electrons' damping isn't calculated, but taken as 0.1 eV. The transitions between bands are smeared by 0.1 eV, and their lifetimes, which would smooth peaks and dips, are left out.", "A reflectance is a flat surface's at normal incidence, and the colour is that of its mirror reflection in daylight. They and ε are means over polarisations. The film is free-standing and has that mean ε, and the sunlight is AM1.5G. The sphere is far smaller than the wavelength, and a value for a range is a mean over photon energy. The dip is the lowest clear local minimum from 390 to 750 nm, and its place is only rough.", "The lowest plasmon is taken as the first energy at which ε₁ rises through zero with an ε₂ under 2, or under 5 if that zero is sharp. The strongest peak of energy loss can lie far higher. Over 8 eV ε₁ often grazes zero, so the plasmon can be many eV wide, and another zero could have counted. Its energy hasn't been tested against measurement."], "caution": "The crystal's structure or ground state is in some doubt; see the notes after the results.", "values": {"unscreened_plasma_energy_of_free_electrons_eV": 8.01, "lowest_plasmon_eV": 11.56, "interband_onset_eV": null, "reflectance_percent": {"450 nm": 82, "550 nm": 76, "633 nm": 70, "650 nm": 67}, "permittivity_at_633_nm": {"ε1": -8.9, "ε2": 49}, "dip_in_reflectance": {"wavelength_nm": 690, "reflectance_percent": 60}, "interband_ε2": {"0.5 eV": 41, "0.75 eV": 60, "1 eV": 61, "1.25 eV": 35, "1.5 eV": 27, "2 eV": 48, "3 eV": 11, "5 eV": 1.9}, "plasmonic_quality_−ε1/ε2_at_633_nm": 0.18, "colour_CIELAB": {"L*": 90, "a*": -2, "b*": -5, "C*": 5}, "sunlight_absorbed_by_an_opaque_piece_percent": 22, "daylight_through_a_10_nm_film_percent": 8, "absorption_of_a_small_sphere_in_water_um2_per_um3": {"400 to 700 nm": 5.9, "700 to 1350 nm": 3.0}, "mean_interband_ε2_from_800_to_2500_nm": 47}, "structure": {"cell": {"a": 7.648}, "sites": [["Cd", "4a", 0, 0, 0], ["Sn", "4b", 0.5, 0.5, 0.5], ["Bi", "8c", 0.25, 0.25, 0.25]], "relaxed_in": "r²SCAN+rVV10", "starting_structure": "a calculated one from the Alexandria database"}, "ground_state": {"method": "r²SCAN+rVV10", "program": "dft", "energy_above_hull_meV_per_atom": 169, "magnetic_order": "none"}, "notes_on_the_results": {"notes": ["The mean ε₁ first rises through zero at 1.80 eV, but with an ε₂ of 31 that is too damped to count as a plasmon. The lowest zero that is sharp, or has little loss, is the plasmon at 11.56 eV.", "Up to 8 eV, the mean ε₂ of the transitions between bands has local peaks of 89 at 0.9 eV, 48 at 2.0 eV and 2.3 at 5.9 eV. It is already over 1 at 0.3 eV, the lowest energy that is looked at, so no onset is given. A clear window, in which it stays under 1 just above the plasmon, is looked for only where the plasmon lies under 5 eV.", "Between 0.5 and 5 eV, a small sphere of it in water absorbs with its most prominent peak at 1.74 eV, where its cross-section for each volume is 7.1 μm² per μm³ and ε is −6.4 + 26i. By 5 eV that cross-section has risen further, to 89. The sphere's plasmon needs ε₁ near −3.5 and a small ε₂.", "The remaining notes are on the crystal's structure and ground state.", "Another structure of this formula, one built by analogy with a form of CdSnSb₂, in space group I-42d, lies 87 meV per atom below the crystal.", "Spin–orbit coupling takes the ground state's density of states at the Fermi level from 0.47 to 0.58 per eV per atom."]}, "run_times": {"this_property": ["r²SCAN+rVV10 single point with independent-particle optics (4 atoms, 8×8×8 k-mesh, 66 bands, k·p interpolation between the k-points): 29 s on 4 vCPUs (AMD EPYC)."]}}